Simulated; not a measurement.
{"formula": "IrAsP", "space_group": "P2_1/c", "property": "orbital make-up of the electronic states", "method": {"name": "r²SCAN, with Löwdin's projections of the states", "program": "our DFT code", "known_error": "In our tests on 61 crystals, our DFT code and VASP agreed within 0.05 eV on a centre and 1 point on a share nine times in ten, but another choice of orbitals often changes a share by 10 to 60% of itself, and typically moves a centre by 0.1 eV, or by 0.3 for an early metal's d and 0.7 for a metal's p."}, "notes": ["Our DFT code projects the states on free atoms' orbitals, made orthogonal by Löwdin's method, and our own script averages over energy, so counts and shares are approximate.", "A shell's centre is the mean energy of the middle 80% of its filled states, over all its element's atoms, and its marks are the means around their 10% and 90% points. Its count includes its share of the bonds, so a formally empty shell has one too.", "Energies are from the valence-band top, and states are counted down to −12 eV, or −17 for As 4s, As 4p and P 3p. A shell may have gaps between its marks, so its centre is a mean and needn't be a level. Weight in a distant band can pull a mark far out, and the centre too.", "The shares of the highest filled and the lowest empty state are means over any states that are degenerate with them. Those within 0.3 eV can differ, since a flatter band nearby can outweigh that state.", "The rest of the states lies in shells that aren't named, such as most elements' outer s, or in no orbital, as between the atoms. Most metals' empty p shells aren't projected on, so their neighbours' counts and shares take in part of that weight.", "These states are calculated without spin–orbit coupling, which would split Ir 5d."], "values": {"filled_shells": {"Ir 5d": {"electrons_per_atom": 7.8, "centre_eV": -3.5, "lower_mark_eV": -6.4, "upper_mark_eV": -1.5}, "As 4s": {"electrons_per_atom": 1.7, "centre_eV": -11.05, "lower_mark_eV": -13.4, "upper_mark_eV": -5.6}, "As 4p": {"electrons_per_atom": 3.4, "centre_eV": -3.62, "lower_mark_eV": -7.9, "upper_mark_eV": -0.9}, "P 3p": {"electrons_per_atom": 3.4, "centre_eV": -4.26, "lower_mark_eV": -8.0, "upper_mark_eV": -1.0}}, "shares_within_0.3_eV_of_the_valence_band_top_percent": {"As 4p": 45, "P 3p": 35, "Ir 5d": 11, "As 4s": 1, "the rest": 8}, "shares_within_0.3_eV_of_the_conduction_band_bottom_percent": {"Ir 5d": 49, "P 3p": 31, "As 4p": 14, "As 4s": 2, "the rest": 5}, "shares_of_the_highest_filled_state_percent": {"As 4p": 51, "P 3p": 36, "Ir 5d": 4, "As 4s": 1, "the rest": 7}, "shares_of_the_lowest_empty_state_percent": {"Ir 5d": 48, "P 3p": 32, "As 4p": 14, "the rest": 5}}, "structure": {"cell": {"a": 5.946, "b": 5.946, "c": 6.011, "beta": 111.64}, "sites": [["Ir", "4e", 0.2178, 0.0091, 0.2059], ["As", "4e", 0.3425, 0.6208, 0.1338], ["P", "4e", 0.1586, 0.1286, 0.8184]], "relaxed_in": "r²SCAN", "starting_structure": "a calculated one, made by putting other elements into a structure from the Materials Project or the Crystallography Open Database and relaxing it with the learned potential PET-OMat"}, "ground_state": {"method": "r²SCAN", "program": "our DFT code", "energy_above_hull_meV_per_atom": 0, "magnetic_order": "none"}, "notes_on_the_results": {"notes": ["The remaining notes are on the crystal's structure and ground state.", "At its size, the gap in r²SCAN is typically 20 to 40% too narrow, by our tests, and can be under half the real one."]}, "run_times": {"this_property": ["Our DFT code, r²SCAN single point with density of states (12 atoms, 180 k-points, 10×10×10 k-mesh for the density of states): 35 s on 16 vCPUs (AMD EPYC)."]}}